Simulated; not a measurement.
{"formula": "Ba2AcUO6", "space_group": "P2_1/c", "property": "refractive index and optical absorption", "method": {"name": "r²SCAN+U by independent particles, moved to HSE06's gap, without excitons, local fields, phonons or spin–orbit coupling", "program": "dft", "known_error": "We have no test on magnets, and in our tests on 54 other crystals with direct gaps over 1.2 eV, it missed the refractive index measured below the gap by 3% on average."}, "notes": ["In a magnet one shift for all transitions is crude, and those within an ion's own shell, which colour many such crystals, are missing. With uranium, spin–orbit coupling could lower the edge by anything from almost nothing to about 1.2 eV, and no value from this spectrum is corrected for that. If p, d or f levels of uranium form a band edge, spin–orbit coupling mixes them, which can brighten a weak or forbidden transition, though not one that parity forbids. r²SCAN+U misplaces the f levels of uranium, so the transitions from or to them are unreliable.", "Spin–orbit coupling, which is left out, splits a partly filled f shell, and may change the gap and this spectrum markedly.", "The onsets share the error of HSE06's gap. We have no test on such magnets, and in our tests on four magnetic dioxides of actinides HSE06 missed the measured gap by 0.3 eV on average.", "Coordinates of k are in the reciprocal axes of the conventional cell.", "The remaining notes are on the crystal's structure and ground state.", "The ground state's moments on uranium are the spins alone, without the orbital moments that spin–orbit coupling brings. The real moments on uranium, and their order, may be quite different, or they may vanish.", "In our tests on UO₂, CeO₂ and CeF₃, the gap in r²SCAN+U was about 1 to 3 eV too narrow (against the measured gaps in Chen and Kaltsoyannis, J. Phys. Chem. C 126, 11426, 2022; Lukens et al., Chemical Science, 2023; and Itoh et al., Journal of Luminescence, 2009).", "With spin–orbit coupling a gap in r²SCAN+U is usually too narrow, so it needn't be nearer the real one than the gap without.", "r²SCAN+U can choose the wrong magnetic order, or give one to a crystal that really has none."], "caution": "The crystal's structure or ground state is in some doubt; see the notes after the results.", "values": {"refractive_index_at_long_wavelengths": 1.96, "electronic_permittivity": 3.86, "refractive_index_at_589_nm": 2.0, "refractive_index_at_589_nm_by_polarisation": {"nearly perpendicular to the ab plane": 1.99, "along b": 2.0, "at 4° from a": 2.01}, "birefringence_at_long_wavelengths": 0.019, "birefringence_at_589_nm": 0.021, "abbe_number": 38, "onset_of_direct_absorption_at_1_per_μm_eV": 5.49, "onset_above_band_gap_eV": 1.6, "onset_of_direct_absorption_at_10_per_μm_eV": 5.74, "direct_absorption_at_589_nm_per_μm": 0, "efficiency_of_an_ideal_solar_cell_0.5_μm_thick_by_direct_absorption_percent": 0.0}, "structure": {"cell": {"a": 6.335, "b": 6.404, "c": 10.962, "beta": 124.91}, "sites": [["Ba", "4e", 0.2596, 0.0344, 0.7495], ["Ac", "2a", 0, 0, 0], ["U", "2d", 0.5, 0, 0.5], ["O", "4e", 0.1739, 0.0345, 0.2693], ["O", "4e", 0.2764, 0.6926, 0.0481], ["O", "4e", 0.3655, 0.2269, 0.0557]], "relaxed_in": "r²SCAN+U (U = 1 eV on uranium)", "starting_structure": "a calculated one from the Alexandria database"}, "ground_state": {"method": "r²SCAN+U", "program": "dft", "energy_above_hull_meV_per_atom": 0, "magnetic_order": "ferromagnetic", "kind_of_order_is_decided_in_this_method": false}, "notes_on_the_results": {"notes": ["Every transition is moved up by 1.24 eV, which makes the least direct gap 3.90 eV, as in HSE06. That is also its band gap, to within 0.02 eV.", "The transition across r²SCAN+U's least direct gap, at the zone-boundary point k = (0.5, 0, 0), is forbidden or nearly so: its Kane energy 2|p|²/m is under 0.01 eV. The first transition at that point whose mean Kane energy is 1 eV or more lies 1.95 eV higher.", "Direct absorption that is under 1 per μm, but can still matter in a thick piece, begins at the least direct gap of 3.90 eV.", "The polarisations' onsets lie close together: their spread, from where one reaches 1 per μm to where all do, is 0.02 eV.", "Up to 11 eV, the mean ε₂, smoothed by 0.1 eV, has peaks of 3.6 at 6.2 eV and 6.9 at 8.5 eV.", "The remaining notes are on the crystal's structure and ground state.", "The magnetic order is undecided, since the lowest states are too close to rank with confidence.", "The gap depends on the order: in r²SCAN+U and on the same k-points, another state, with opposed spins and no net moment, has a gap that is 0.11 eV wider."]}, "run_times": {"this_property": ["HSE06 single point with band energies, 2 runs (20 atoms, 18 k-points, bands at 6 k-points, spin-polarised): 8.6 to 13 min each on 32 vCPUs (Intel Xeon).", "PBEsol+U single point, 2 runs (20 atoms, 8 k-points, spin-polarised): 48 to 57 s each on 4 vCPUs (Intel Xeon).", "PBEsol+U search for the lowest filling of the orbitals (20 atoms, 8 k-points, spin-polarised, light settings): 4.0 min on 4 vCPUs (Intel Xeon).", "r²SCAN+U single point with independent-particle optics, 2 runs (20 atoms, 108 k-points, spin-polarised): 2.7 min (1 k-point for the optics, 103 empty bands) and 59 min (140 empty bands, k·p interpolation between the k-points) on 16 vCPUs (Intel Xeon).", "Together these used 28 vCPU-hours."]}}